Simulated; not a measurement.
{"material": "amorphous Ge₂As₃Se₅", "nominal_atomic_percent": {"As": 30.0, "Ge": 20.0, "Se": 50.0}, "how_its_cells_were_made": "A learned potential (a NEP) cooled 6 melts of about 100 atoms (starting temperature 1200 K) at 0.7 K/ps, under 0.3 GPa, and another, PET-MAD, annealed them. VASP, in r²SCAN+rVV10 without spin, then relaxed each glass's atoms and volume at 0 K. The melts were cooled under a load, which was chosen to bring six trial glasses near their measured densities. So fast a quench leaves more disorder than a real glass has, and the composition may really crystallise or unmix.", "cell": "Number 3 of 6. One cell's values scatter about the glass's.", "atoms_in_the_cell": {"As": 30, "Ge": 20, "Se": 50}, "structure": {"method": "A learned potential's quench, last relaxed in r²SCAN+rVV10 by our DFT code.", "cubic_cell_side_angstrom": 14.22, "positions_angstrom": {"As": [[6.72, 3.74, 1.25], [13.7, 0.87, 4.22], [5.37, 5.35, 5.82], [2.99, 1.84, 4.16], [4.04, 5.38, 7.96], [1.26, 1.21, 5.91], [4.58, 11.31, 6.19], [7.86, 0.29, 6.04], [5.13, 2.26, 9.06], [14.07, 13.27, 10.94], [12.45, 4.76, 3.11], [7.7, 0.93, 13.25], [5.74, 1.64, 0.32], [5.97, 4.58, 9.43], [5.78, 11.53, 12.21], [14.03, 12.63, 3.88], [3.53, 13.93, 11.6], [1.17, 1.43, 2.49], [3.68, 8.98, 6.38], [14.14, 3.41, 0.05], [8.32, 13.71, 2.52], [4.41, 13.97, 4.0], [11.76, 0.92, 9.16], [8.04, 13.0, 0.13], [13.5, 13.51, 8.56], [9.77, 4.48, 8.98], [8.83, 10.93, 4.1], [5.38, 6.01, 13.01], [1.62, 13.23, 2.17], [4.52, 4.81, 0.77]], "Ge": [[8.17, 12.05, 6.23], [5.27, 8.37, 13.85], [10.18, 12.86, 13.02], [7.19, 8.21, 4.51], [10.95, 4.67, 12.11], [13.06, 8.23, 2.91], [2.18, 2.94, 11.3], [4.84, 6.51, 2.48], [0.07, 9.05, 6.22], [12.72, 8.11, 13.94], [1.82, 10.9, 8.78], [0.38, 5.7, 11.8], [13.05, 6.63, 8.58], [13.11, 11.55, 0.75], [9.88, 13.54, 9.01], [9.68, 6.93, 9.77], [6.17, 0.82, 2.6], [8.18, 7.87, 12.27], [12.68, 3.61, 6.6], [9.74, 1.82, 0.13]], "Se": [[10.27, 11.88, 7.35], [10.54, 4.01, 0.22], [4.05, 8.61, 1.66], [6.33, 7.45, 6.58], [13.05, 4.29, 8.92], [9.48, 3.09, 10.88], [7.47, 9.31, 14.02], [7.77, 5.74, 13.23], [4.62, 2.08, 11.45], [3.53, 6.09, 4.43], [2.92, 12.56, 7.47], [0.94, 0.75, 9.61], [12.01, 12.48, 2.59], [5.43, 0.49, 6.08], [7.48, 7.94, 9.97], [4.3, 9.59, 12.05], [9.79, 1.34, 2.46], [0.18, 9.57, 1.31], [2.05, 2.52, 13.77], [13.63, 7.56, 10.7], [10.46, 8.08, 11.8], [12.43, 9.48, 4.84], [3.13, 3.13, 8.01], [3.1, 8.94, 8.72], [13.42, 3.53, 11.89], [0.51, 13.11, 0.05], [11.04, 7.73, 7.94], [1.48, 11.5, 11.08], [6.56, 10.3, 3.49], [9.39, 8.73, 5.04], [9.25, 12.19, 10.91], [0.45, 6.81, 6.88], [7.71, 4.33, 7.79], [0.3, 6.01, 14.17], [5.09, 12.74, 10.23], [7.95, 0.6, 8.43], [11.36, 5.01, 5.16], [4.44, 13.01, 13.64], [0.09, 6.25, 3.28], [7.18, 6.51, 2.91], [6.54, 10.94, 7.58], [11.69, 10.99, 13.17], [11.59, 1.44, 6.8], [2.61, 5.41, 11.19], [6.49, 2.99, 3.54], [1.85, 9.8, 4.93], [11.42, 0.63, 13.09], [11.16, 7.83, 1.57], [0.73, 3.56, 5.76], [13.79, 10.33, 8.14]]}}, "density": {"method": "The volume that VASP's r²SCAN+rVV10 gave after the learned potential's quench.", "known_error": "It was about 4% under the measured density in 32 chalcogenide glasses and films.", "g_per_cm3": 4.42}, "thermal_conductivity": {"method": "Calculated by the harmonic theory of Allen and Feldman, in r²SCAN+rVV10 without spin, by our plane-wave PAW DFT code. That relaxed the cell's atoms again at its volume, to 0.003 eV/Å, and found its force constants by perturbation theory, at 300 eV and Γ. They were interpolated to 4×4×4 wavevectors. The long-ranged forces of the Born charges are left out in this cell, and the levels there are smeared by 0.05 eV. A mode's diffusivity sums its couplings to the others by the heat flux, and we gave that sum's delta function a Gaussian's standard deviation of 0.42 meV, which is four spacings of the lower half of the modes. The modes have Bose–Einstein statistics, and the structure is frozen at every temperature. Anharmonicity, the long free paths of sound waves, any electrons' heat and a film's interfaces are left out.", "known_error": "It usually reads low, and it failed its check on changes. For about 35 chalcogenide glasses and films at room temperature, it gave a median of about 0.75 of the measured value, and 0.6 to 1.15 for eight in ten. Most bulk selenides read about 0.7, as did Ge₂Sb₂Te₅, the best-measured film, while one laboratory's films and two Te-rich glasses mostly read high. It followed the changes among bulk Ge–Ga–Se glasses, but among like tellurides it did worse than assuming none. Other temperatures are unchecked, and many such glasses soften or crystallise below 600 K.", "at_300_k_w_per_m_k": 0.157, "along_x_y_and_z_at_300_k_w_per_m_k": [0.147, 0.157, 0.167], "by_temperature_w_per_m_k": {"100 K": 0.142, "150 K": 0.15, "200 K": 0.154, "250 K": 0.156, "300 K": 0.157, "400 K": 0.158, "500 K": 0.159, "600 K": 0.159}, "notes_on_the_results": {"cautions": ["Its response to a field was very uneven, or off by over 10% by the program's estimate, so it was run again without the field."]}}, "run_times": ["r²SCAN+rVV10 relaxation, perturbation theory with a field and Allen–Feldman sums in our DFT code (100 atoms): 1,011 s on 16 vCPUs (AMD EPYC).", "r²SCAN+rVV10 relaxation, perturbation theory and Allen–Feldman sums in our DFT code (100 atoms): 821 s on 16 vCPUs (AMD EPYC)."]}